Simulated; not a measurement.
{"formula": "BaCO3", "space_group": "Pnma", "property": "phonon spectrum", "method": {"name": "harmonic phonons by finite displacements in r²SCAN", "program": "The DFT code for the forces and phonopy 4.13 for the interpolation, with our own scripts for the force constants and sums", "known_error": "In our tests of r²SCAN on insulators without moments, the highest optical frequency at Γ, without any longitudinal shift, was typically 1.3% from the measured one (91 crystals) and the entropy at 298 K 1.2% (62), with nine in ten within about 6 and 4%, but one soft polar mode was 30% too low."}, "notes": ["The force constants are from frozen waves at 8 distinct wavevectors, on a superlattice that is at least 10 Å across.", "The LO–TO splitting is from Born charges and ε∞ found by perturbation theory with r²SCAN.", "The optical frequencies at Γ are without the shift of the longitudinal modes.", "The sums over the modes are given whether or not the crystal survives to each temperature, and leave out anharmonicity and thermal expansion.", "An instability between the calculated wavevectors could be missed, as could a weak one to a uniform strain.", "The Debye temperature is that of a Debye spectrum with the same mean frequency, and can lie far from the usual one, which rests on the sound waves.", "The dispersion's lines are in the reciprocal axes of the conventional cell, and run from Γ up to the wave that doubles the primitive cell. A point with * is interpolated, which is least sure for the lowest branches, and can make a real mode imaginary. At ζ = 0 the longitudinal modes have their shift for that direction.", "Wavevectors q are in the reciprocal axes of the conventional cell.", "The remaining notes are on the crystal's structure and ground state.", "The gap in r²SCAN is typically 20 to 30% too narrow, by our tests."], "structure": {"cell": {"a": 6.396, "b": 5.332, "c": 8.948}, "sites": [["Ba", "4c", 0.2458, 0.25, 0.0838], ["C", "4c", 0.0823, 0.25, 0.7441], ["O", "4c", 0.0892, 0.25, 0.6001], ["O", "8d", 0.0825, 0.0406, 0.8163]], "relaxed_in": "r²SCAN", "starting_structure": "a measured one from the Crystallography Open Database"}, "values": {"has_imaginary_modes": false, "highest_frequency_cm-1": 1532, "optical_frequencies_at_gamma_cm-1": [73, 76, 77, 79, 90, 95, 98, 135, 136, 138, 141, 144, 146, 149, 149, 154, 155, 156, 167, 173, 174, 176, 181, 189, 190, 190, 202, 203, 217, 224, 226, 228, 235, 687, 688, 688, 690, 692, 692, 697, 702, 848, 849, 876, 877, 1070, 1071, 1072, 1072, 1393, 1407, 1419, 1421, 1430, 1432, 1435, 1522], "highest_longitudinal_frequency_at_gamma_cm-1": 1532, "frequencies_at_zone_boundary_cm-1": {"q = (0, 0, 1/2)": [44, 44, 45, 45, 82, 82, 90, 90, 95, 95, 114, 114, 136, 136, 147, 147, 151, 151, 158, 158, 162, 162, 174, 174, 184, 184, 188, 188, 207, 207, 212, 212, 232, 232, 254, 254, 688, 688, 691, 691, 694, 694, 696, 696, 849, 849, 877, 877, 1071, 1071, 1072, 1072, 1399, 1399, 1420, 1420, 1433, 1433, 1527, 1527], "q = (1/2, 0, 1/2)": [53, 53, 61, 61, 67, 67, 69, 69, 106, 106, 112, 112, 151, 151, 155, 155, 156, 156, 159, 159, 178, 178, 184, 184, 190, 190, 191, 191, 194, 194, 194, 194, 235, 235, 236, 236, 689, 689, 690, 690, 695, 695, 696, 696, 866, 866, 866, 866, 1071, 1071, 1071, 1071, 1410, 1410, 1421, 1421, 1449, 1449, 1455, 1455], "q = (1/2, 0, 0)": [55, 55, 58, 58, 70, 70, 77, 77, 88, 88, 129, 129, 152, 152, 152, 152, 154, 154, 166, 166, 173, 173, 173, 173, 185, 185, 191, 191, 198, 198, 202, 202, 231, 231, 240, 240, 689, 689, 690, 690, 690, 690, 699, 699, 865, 865, 868, 868, 1071, 1071, 1072, 1072, 1410, 1410, 1421, 1421, 1424, 1424, 1467, 1467], "q = (0, 1/2, 0)": [64, 64, 75, 75, 93, 93, 97, 97, 97, 97, 130, 130, 135, 135, 144, 144, 148, 148, 155, 155, 167, 167, 188, 188, 195, 195, 198, 198, 199, 199, 208, 208, 232, 232, 237, 237, 691, 691, 693, 693, 696, 696, 697, 697, 848, 848, 876, 876, 1069, 1069, 1071, 1071, 1409, 1409, 1413, 1413, 1455, 1455, 1506, 1506], "q = (1/2, 1/2, 1/2)": [67, 67, 67, 67, 77, 77, 77, 77, 128, 128, 128, 128, 150, 150, 150, 150, 163, 163, 163, 163, 170, 170, 170, 170, 196, 196, 196, 196, 203, 203, 203, 203, 227, 227, 227, 227, 691, 691, 691, 691, 698, 698, 698, 698, 864, 864, 864, 864, 1070, 1070, 1070, 1070, 1422, 1422, 1422, 1422, 1461, 1461, 1461, 1461], "q = (1/2, 1/2, 0)": [68, 68, 68, 68, 92, 92, 92, 92, 118, 118, 118, 118, 153, 153, 153, 153, 158, 158, 158, 158, 175, 175, 175, 175, 197, 197, 197, 197, 202, 202, 202, 202, 227, 227, 227, 227, 691, 691, 691, 691, 697, 697, 697, 697, 864, 864, 864, 864, 1070, 1070, 1070, 1070, 1430, 1430, 1430, 1430, 1454, 1454, 1454, 1454], "q = (0, 1/2, 1/2)": [70, 70, 71, 71, 76, 76, 92, 92, 97, 97, 135, 135, 144, 144, 146, 146, 148, 148, 152, 152, 170, 170, 184, 184, 188, 188, 198, 198, 200, 200, 216, 216, 233, 233, 235, 235, 689, 689, 692, 692, 696, 696, 700, 700, 848, 848, 876, 876, 1069, 1069, 1071, 1071, 1408, 1408, 1420, 1420, 1431, 1431, 1520, 1520]}, "dispersion_cm-1": {"(ζ, 0, 0)": {"ζ = 0": [0, 0, 0, 73, 76, 77, 79, 89, 95, 98, 135, 136, 138, 142, 144, 146, 149, 154, 155, 156, 167, 173, 174, 176, 181, 189, 190, 190, 202, 203, 217, 224, 226, 228, 235, 248, 687, 688, 688, 690, 692, 692, 697, 702, 849, 858, 876, 877, 1070, 1071, 1072, 1072, 1393, 1407, 1419, 1421, 1430, 1432, 1435, 1522], "ζ = 1/4*": [30, 31, 46, 66, 68, 77, 78, 80, 89, 108, 122, 139, 143, 145, 149, 149, 151, 155, 157, 161, 168, 173, 174, 179, 181, 184, 190, 193, 198, 201, 210, 216, 229, 232, 235, 246, 687, 689, 689, 690, 691, 691, 698, 701, 854, 861, 873, 874, 1070, 1072, 1072, 1072, 1398, 1411, 1420, 1424, 1430, 1431, 1434, 1504], "ζ = 1/2": [55, 55, 58, 58, 70, 70, 77, 77, 88, 88, 129, 129, 152, 152, 152, 152, 154, 154, 166, 166, 173, 173, 173, 173, 185, 185, 191, 191, 198, 198, 202, 202, 231, 231, 240, 240, 689, 689, 690, 690, 690, 690, 699, 699, 865, 865, 868, 868, 1071, 1071, 1072, 1072, 1410, 1410, 1421, 1421, 1424, 1424, 1467, 1467]}, "(0, ζ, 0)": {"ζ = 0": [0, 0, 0, 73, 76, 77, 79, 89, 95, 98, 135, 136, 141, 142, 144, 146, 149, 149, 154, 155, 156, 167, 174, 175, 176, 189, 190, 190, 202, 203, 217, 224, 226, 228, 235, 267, 687, 688, 688, 692, 692, 692, 697, 702, 848, 849, 876, 877, 1070, 1071, 1072, 1072, 1393, 1407, 1419, 1421, 1432, 1435, 1522, 1530], "ζ = 1/4*": [35, 42, 74, 78, 79, 81, 95, 96, 96, 100, 121, 135, 136, 140, 145, 145, 147, 147, 152, 162, 164, 165, 182, 185, 187, 188, 190, 195, 203, 204, 205, 219, 225, 231, 232, 258, 690, 691, 691, 692, 692, 694, 698, 698, 848, 849, 876, 877, 1069, 1070, 1071, 1071, 1402, 1411, 1412, 1416, 1435, 1465, 1496, 1526], "ζ = 1/2": [64, 64, 75, 75, 93, 93, 97, 97, 97, 97, 130, 130, 135, 135, 144, 144, 148, 148, 155, 155, 167, 167, 188, 188, 195, 195, 198, 198, 199, 199, 208, 208, 232, 232, 237, 237, 691, 691, 693, 693, 696, 696, 697, 697, 848, 848, 876, 876, 1069, 1069, 1071, 1071, 1409, 1409, 1413, 1413, 1455, 1455, 1506, 1506]}, "(0, 0, ζ)": {"ζ = 0": [0, 0, 0, 73, 76, 77, 79, 89, 95, 98, 135, 136, 138, 141, 144, 146, 149, 154, 155, 156, 159, 167, 173, 174, 176, 181, 189, 190, 202, 203, 217, 224, 226, 228, 235, 269, 687, 688, 688, 690, 692, 694, 697, 702, 848, 849, 876, 877, 1070, 1071, 1072, 1072, 1393, 1407, 1419, 1421, 1430, 1435, 1522, 1532], "ζ = 1/4*": [23, 23, 43, 61, 64, 85, 87, 90, 93, 102, 122, 129, 136, 137, 145, 148, 148, 154, 157, 158, 159, 165, 173, 175, 179, 182, 188, 196, 197, 207, 216, 217, 230, 231, 240, 265, 687, 688, 690, 690, 691, 695, 697, 700, 848, 849, 877, 877, 1070, 1071, 1072, 1072, 1395, 1405, 1419, 1421, 1431, 1434, 1523, 1530], "ζ = 1/2": [44, 44, 45, 45, 82, 82, 90, 90, 95, 95, 114, 114, 136, 136, 147, 147, 151, 151, 158, 158, 162, 162, 174, 174, 184, 184, 188, 188, 207, 207, 212, 212, 232, 232, 254, 254, 688, 688, 691, 691, 694, 694, 696, 696, 849, 849, 877, 877, 1071, 1071, 1072, 1072, 1399, 1399, 1420, 1420, 1433, 1433, 1527, 1527]}}, "density_of_states": {"bin_width_cm-1": 100, "percent_of_modes": [14, 35, 11, 0, 0, 0, 13, 0, 7, 0, 7, 0, 0, 0, 12, 1]}, "mean_frequency_cm-1": 504, "mean_frequency_by_element_cm-1": {"Ba": 102, "C": 996, "O": 475}, "debye_temperature_of_the_mean_frequency_K": 967, "widest_gap_cm-1": 418, "branch_groups": [{"branches": 36, "range_cm-1": [0, 269], "kinetic_energy_percent": {"O": 60, "Ba": 33}}, {"branches": 8, "range_cm-1": [687, 702], "kinetic_energy_percent": {"O": 93}}, {"branches": 4, "range_cm-1": [848, 877], "kinetic_energy_percent": {"C": 79, "O": 21}}, {"branches": 4, "range_cm-1": [1068, 1072], "kinetic_energy_percent": {"O": 100}}, {"branches": 8, "range_cm-1": [1393, 1532], "kinetic_energy_percent": {"C": 73, "O": 27}}], "zero_point_energy_meV_per_atom": 93.8, "vibrational_free_energy_meV_per_atom": {"50 K": 93, "100 K": 91, "200 K": 79, "298 K": 59, "600 K": -32, "1000 K": -203}, "vibrational_entropy_J_per_K_mol_atoms": {"50 K": 2.3, "100 K": 7.4, "200 K": 16.0, "298 K": 22.1, "600 K": 35.2, "1000 K": 46.5}, "isochoric_heat_capacity_J_per_K_mol_atoms": {"50 K": 4.7, "100 K": 10.1, "200 K": 14.2, "298 K": 16.5, "600 K": 20.9, "1000 K": 23.1}, "isochoric_specific_heat_at_298_K_J_per_g_K": 0.419, "mean_on_site_force_constant_N_per_m": {"Ba": 103, "C": 875, "O": 366}, "rms_displacement_along_one_axis_at_298_K_Å": {"Ba": 0.096, "C": 0.097, "O": 0.12}, "rms_displacement_along_one_axis_at_0_K_Å": {"Ba": 0.038, "C": 0.055, "O": 0.067}, "rms_displacement_by_axis_at_298_K_Å": {"Ba": {"a": 0.104, "b": 0.09, "c": 0.093}, "C": {"a": 0.1, "b": 0.093, "c": 0.1}, "O": {"a": 0.142, "b": 0.104, "c": 0.11}}}, "measured": ["The measured heat capacity is 17.2 J/(K·mol of atoms), at 298 K, from a thermochemical table (quoted by the CRC Handbook of Chemistry and Physics, 2000).", "The measured standard entropy is 22.42 J/(K·mol of atoms), at 298 K, from a thermochemical table (quoted by the CRC Handbook of Chemistry and Physics, 2000).", "A measured heat capacity is at constant pressure, and so tends to lie above one at constant volume. It also includes any share of the spins and of the conduction electrons.", "A measured entropy includes any share of the spins and of the conduction electrons, and what expansion adds, which a value at a fixed volume leaves out.", "Measured: heat capacity 85 J/(mol K) (298 K).", "Measured: heat capacity 85.4 J/(mol K), or 17.1 J/(K·mol of atoms) (witherite, 298.15 K).", "Measured: heat capacity 86 J/(mol K) (298 K).", "Measured: highest zone-centre phonon 1520 cm⁻¹ (unpolarised Raman).", "Measured: standard entropy 112.1 J/(mol K) (298 K).", "Measured: standard entropy 22.4 J/(K·mol of atoms) (298 K)."], "ground_state": {"method": "r²SCAN", "program": "dft", "energy_above_hull_meV_per_atom": 0, "magnetic_order": "none"}, "notes_on_the_results": {"notes": ["The zone's boundary is listed only where a wave doubles the cell. The softest mode there has 74% of its kinetic energy on Ba and 22% on O, and moves the atoms mostly along a."]}, "run_times": {"this_property": ["r²SCAN single point (20 atoms, 64 k-points): 24 s on 4 vCPUs (AMD EPYC).", "r²SCAN single point, 78 runs: from 7 s (20 atoms, 64 k-points) to 29 s (40 atoms, 32 k-points) on 16 vCPUs (AMD EPYC), summing to 25 min.", "r²SCAN DFPT permittivity and Born charges with their ground state (20 atoms, 36 k-points, further k-points of its own for the field's response): 12 s on 16 vCPUs (AMD EPYC).", "phonopy, phonon spectrum and thermal properties from given force constants (20 atoms): 4 s on 4 vCPUs (AMD EPYC).", "phonopy, phonon density of states from given force constants (20 atoms): 2 s on 4 vCPUs (AMD EPYC).", "phonopy, phonon dispersion from given force constants (20 atoms): 2 s on 4 vCPUs (AMD EPYC).", "Together these used 6.7 vCPU-hours."]}}